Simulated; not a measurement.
{"formula": "CaPbIn2O6", "space_group": "R3", "property": "spin–orbit splittings at the band edges", "method": {"name": "r²SCAN with spin–orbit coupling", "program": "dft", "known_error": "In our tests on 11 semiconductors with no atom heavier than tellurium, r²SCAN's split-off energies were typically 5% under the measured ones (in Carrier and Wei, arXiv:cond-mat/0403409), while its gaps are usually too narrow, and its spin splittings have had only one test against measurement (Sakano et al., arXiv:1205.3005)."}, "notes": ["The bands, and so the gap, were made self-consistent with spin–orbit coupling, with no atom moved.", "Coordinates of k are in the reciprocal axes of the conventional cell.", "The remaining notes are on the crystal's structure and ground state.", "The gap of an oxide of Zn, Cd, In or tetravalent Sn in r²SCAN is often half the real one."], "values": {"r²SCAN_gap_without_the_coupling_eV": 1.52, "r²SCAN_gap_with_the_coupling_eV": 1.53, "valence_top_at": "near k = (0.25, 0.21, 0.17)", "conduction_bottom_at": "Γ", "valence_spin_splitting_meV": 5, "conduction_spin_splitting_meV": 0, "conduction_spin_splitting_coefficient_α_eV_Å": 0.09}, "structure": {"cell": {"a": 5.619, "c": 14.823}, "sites": [["Ca", "3a", 0, 0, 0], ["Pb", "3a", 0, 0, 0.4906], ["In", "3a", 0, 0, 0.2805], ["In", "3a", 0, 0, 0.7816], ["O", "9b", 0.0072, 0.3084, 0.8823], ["O", "9b", 0.0299, 0.7295, 0.3861]], "relaxed_in": "r²SCAN", "starting_structure": "a calculated one from the Alexandria database"}, "ground_state": {"method": "r²SCAN", "program": "dft", "energy_above_hull_meV_per_atom": 25, "magnetic_order": "none"}, "notes_on_the_results": {"notes": ["Without the coupling, neither edge is a threefold level that lies clear of the other bands, so no split-off energy is given.", "Spins at the valence edge: the band's two branches lie 5.2 meV apart. The edge is a valley away from the k-points at which time reversal makes them meet, so it has no linear coefficient. Of such points the band comes nearest to the edge at the zone-boundary point k = (0.5, 0, 0.5), 67 meV lower, near which its branches part by 2αk, with α of 0.05 eV Å roughly along [1 −3 −1] and next to nothing across it.", "Spins at the conduction edge: the band's two branches lie within 1 meV of each other. Near Γ they part by 2αk, with a linear coefficient α of 0.09 eV Å across [0 0 1] and next to nothing along it. The spins circle round the point at right angles to k, in Rashba's pattern. Their component along any one axis makes up at most 50% of their squared length, with each direction of k weighted by its splitting squared. Rashba's pattern makes up 100% of the spins' squared length, with the same weights."]}, "run_times": {"this_property": ["r²SCAN+SOC single point with band energies (10 atoms, 4×4×4 k-mesh, with a search for the band edges over many further k-points): 20 s on 16 vCPUs (Intel Xeon)."]}}